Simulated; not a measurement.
{"fragment": "Ni(dmap)2", "formula": "NiC10H24N2O2", "covered_by": "dmap*, 2 in the cell, or 1.2 a nm²", "abbreviations": {"dmap": "1-dimethylamino-2-propoxide, C5H12NO"}, "face": "NiAl(110)", "about": "Part of a network of reactions for the thermal atomic layer deposition of NiAl on itself. The slab was cut from the crystal at rev-vdW-DF2's lattice (a = 2.881 Å), and is 6.2 Å thick, with its lowest 50% of atoms held and Al and Ni outermost. In rev-vdW-DF2 it had the lowest surface energy of 8 endings of 5 low-index faces that aren't polar, each in its smallest cell, at chemical potentials midway between those of the film's equilibria with its two neighbouring solids. In rev-vdW-DF2's tests of this slab with Cl, CO and an adatom, a finer k-mesh than the energies' moved an energy of adsorption by up to 0.02 eV (1.2%), a wider cell (where the site was the same) by 0.01 eV (1.1%), and more held layers by 0.04 eV (2.9%), where the percentages are of those energies' mean size.", "method": "Plane-wave PAW DFT in our DFT code. rev-vdW-DF2 made the structures and vibrations, from starts that learned potentials proposed, and r²SCAN+rVV10, optB88-vdW and RPBE are single points on those structures. optB88-vdW is close kin to rev-vdW-DF2, so their agreement shows little. RPBE has no dispersion, so it binds large fragments too weakly, to the slab and to each other. A star marks what is adsorbed. Energies are electronic, with no zero-point energy unless they say so. PET-MAD ran with D3 dispersion. The slab is Al56Ni56, with its lowest 56 atoms held, in a cell of 1.64 nm² by 27.5 Å, with a dipole correction. Its k-mesh is 2×2 shifted for structures and 3×3 for energies, which are extrapolated from a Gaussian smearing of 0.2 eV. Each energy had a search for lower electronic states. rev-vdW-DF2's also tested for a magnet, and the other methods have spin only where it found one. In a bond or a structure the slab's atoms are marked (s) and the layer's (l), and z is from the slab's highest atom under the layer alone. Atoms count as bonded within 1.22 times the sum of their covalent radii plus 0.1 Å, and hollows of different stacking aren't told apart. Wavenumbers are with the slab held still, so by the reduced mass the stretch of a bond to one of its atoms is too low, by up to about half where that atom is much the lighter. The layer is held still too, so the stretch of a heavy atom's bond to one of its light atoms can be several times too low. The layer's copies are spectators, and whatever the equation names is added to them. Every structure has that same count, which stay whole on the slab but are arranged anew, and its energy is taken against the layer alone, as its own search arranged it, which needn't be the lowest way. What is added can squeeze the spectators into the rest of a small cell, which can cost more than on a wide face at this coverage. Only a metal atom that is added, bare or in a complex, may bond to spectators, and not if one of its ligands is their like. Any other bond to one counts as another species, and so as another step. Whether such a layer would form, or last at a process's temperature, isn't tested here.", "the_layer_alone_in_rev-vdW-DF2": {"copies_by_their_bonds": {"N to 1 Al; O to 1 Al and 1 Ni": 1, "N to 1 Al; O to 2 Al": 1}}, "known_errors": ["Against 9 binding energies of H, O and small molecules on Ru, Rh and Ir, derived from measurements, the mean absolute error was 0.33 eV (29% of the mean size) in rev-vdW-DF2, 0.49 (43%) in r²SCAN+rVV10, 0.33 (29%) in optB88-vdW and 0.29 (25%) in RPBE. In rev-vdW-DF2, all of them were too strong. RPBE's error is mostly that of NH₃ and two alkanes, which it binds too weakly or not at all. In rev-vdW-DF2, 7 differences between them of over 0.2 eV (0.61 on average) were 25% off, and 100% had the right sign. So rev-vdW-DF2 missed our pass mark (0.2 eV and 25%, with differences under 50% off and 85% right in sign). Trends between faces are barely tested. No measured case had a halogen, a precursor or a large ligand, or was on Mo or a compound.", "In all 26 whole reactions that were checked against tabulated enthalpies (of metal halides, carbonyls and RuO₄), all four methods put the way from the gaseous precursor to the film too far uphill, by a mean 1.6 to 1.9 eV a molecule (47% to 57% of the mean size). Their spread doesn't show this error, and how it's shared among the steps is unknown.", "That check is of clean faces. Among spectators only two values were checked, water's binding among O on Ru and CO's barrier to burning among O on Rh (with 0.44 of a layer, against the measured 0.5), and the mean absolute error was 0.18 eV (20% of the mean size) in rev-vdW-DF2, 0.33 (37%) in r²SCAN+rVV10, 0.18 (21%) in optB88-vdW and 0.27 (30%) in RPBE. These are too few for a pass.", "A lower arrangement may exist. A fragment that is no step's reactant has seldom had such a start.", "Of 161 random states and tops on covered faces, a search twice as long from another seed found one lower by over 0.1 eV for 29 (18%), by 1.12 eV at most, and only a higher one for 25. It found one for 1 of the 2 that had none.", "In 14 random cases with no spin in the narrower cells, VASP's r²SCAN+rVV10 gave the saddles' heights over their two ends within 0.008 eV of this program's on average (1.0% of their mean size), and 0.04 eV at worst."], "search": "The learned potential PET-MAD relaxed 56 starts, and then 32 changes to the lowest. The starts brought the free molecule down onto the layer or into a hole in it, or took its poses from the clean face, so a lower form may lie behind a barrier. One more had DFT's state on the clean face, held while the spectators settled. Another learned potential relaxed the lowest again. DFT relaxed 7 of the proposed structures. The given state is from one that was taken from the path of a step.", "reaction": "Ni(dmap)2(g) → Ni(dmap)2*", "its_energy_eV": {"covered": {"rev-vdW-DF2": -1.6, "r²SCAN+rVV10": -1.95, "optB88-vdW": -2.06, "RPBE": 0.93, "range": "2.99 eV, 183% of their mean size (0.46 eV without RPBE)", "signs": "differ, but only by RPBE's"}, "clean": {"rev-vdW-DF2": -2.03, "r²SCAN+rVV10": -2.5, "optB88-vdW": -2.34, "RPBE": -0.29}}, "rise_from_the_clean_face_eV": {"rev-vdW-DF2": 0.43, "r²SCAN+rVV10": 0.54, "optB88-vdW": 0.27, "RPBE": 1.22, "range": "0.95 eV, 154% of their mean size (0.27 eV without RPBE)", "signs": "agree"}, "in_rev-vdW-DF2": {"bonded": "O to 1 Al (×2)", "bonded_on_the_clean_face": "O to 1 Al (×2)", "bonds_to_the_slab_Å": {"O8–Al(s)": [1.88], "O27–Al(s)": [1.86]}, "own_bonds_Å": {"C2–C6": 1.53, "Ni1–O8": 2.06, "C6–O8": 1.42, "C6–C9": 1.52, "Ni1–N12": 2.15, "C9–N12": 1.49, "N12–C13": 1.48, "N12–C17": 1.48, "C21–C25": 1.53, "Ni1–O27": 2.02, "C25–O27": 1.42, "C25–C28": 1.52, "Ni1–N31": 2.2, "C28–N31": 1.49, "N31–C32": 1.47, "N31–C36": 1.48}, "bader_charge_e": -0.91, "bader_charges_e": {"Ni1": 0.7, "C2": 0.02, "C6": 0.52, "O8": -1.26, "C9": 0.27, "N12": -0.93, "C13": 0.31, "C17": 0.3, "C21": 0.02, "C25": 0.51, "O27": -1.27, "C28": 0.28, "N31": -0.93, "C32": 0.3, "C36": 0.31}, "work_function_eV": {"the_layer_alone": 3.12, "with_it": 2.54}, "moment_of_the_cell_μB": 1.17, "to_the_nearest_spectators_Å": ["H3–H(l) 2.10", "H7–H(l) 2.35"], "structure_Å": "Ni1 0.00 0.00 2.48; C2 -1.28 -2.99 3.87; H3 -0.92 -4.00 3.62; H4 -0.45 -2.45 4.35; H5 -2.11 -3.10 4.59; C6 -1.75 -2.27 2.61; H7 -2.35 -2.99 2.01; O8 -0.64 -1.84 1.82; C9 -2.65 -1.07 2.83; H10 -3.53 -1.32 3.46; H11 -3.02 -0.77 1.83; N12 -1.94 0.10 3.40; C13 -1.91 0.00 4.88; H14 -1.21 -0.78 5.21; H15 -1.60 0.96 5.30; H16 -2.92 -0.23 5.27; C17 -2.73 1.31 3.07; H18 -2.72 1.47 1.98; H19 -2.28 2.18 3.56; H20 -3.77 1.21 3.42; C21 3.31 -0.81 3.55; H22 3.86 -1.64 3.06; H23 3.99 -0.34 4.28; H24 2.45 -1.25 4.07; C25 2.87 0.18 2.48; H26 3.76 0.35 1.82; O27 1.82 -0.37 1.69; C28 2.42 1.56 2.92; H29 3.17 2.05 3.57; H30 2.33 2.16 1.99; N31 1.09 1.57 3.57; C32 0.51 2.92 3.43; H33 0.37 3.15 2.37; H34 1.18 3.68 3.89; H35 -0.46 2.96 3.95; C36 1.24 1.27 5.01; H37 2.00 1.95 5.46; H38 1.56 0.24 5.16; H39 0.29 1.44 5.53; Al(s) -0.59 -1.98 -0.05; Al(s) 1.80 -0.32 -0.16; H(l) -0.20 -5.26 2.11; H(l) -4.69 -3.23 2.12"}, "run_times": ["a search for a fragment's layers with the learned potential PET-MAD (283 atoms): 6,608 s on 16 vCPUs (AMD EPYC).", "anneals by molecular dynamics, and relaxations with a learned potential, and not DFT (150 atoms): 114 s on one shared H100.", "relaxations with a learned potential, and not DFT, 2 runs (150 to 189 atoms): 2 s each on one shared H100.", "rev-vdW-DF2 relaxation of a slab in our DFT code, 12 runs (150 to 189 atoms): 169 to 2,041 s each on 16 vCPUs (AMD EPYC, Intel Xeon).", "rev-vdW-DF2 single point on a slab in our DFT code, with a search for lower electronic states, 2 runs (150 atoms): 63 to 550 s each on 16 vCPUs (AMD EPYC).", "a search for a fragment's poses with the learned potential PET-MAD (151 atoms): 1,405 s on 16 vCPUs (AMD EPYC).", "a search for a fragment's poses among spectators with the learned potential PET-MAD (189 atoms): 972 s on 16 vCPUs (Intel Xeon).", "a search for spectators' places around a held fragment with the learned potential PET-MAD (189 atoms): 340 s on 16 vCPUs (AMD EPYC).", "r²SCAN+rVV10 single point on a slab in our DFT code, with a search for lower electronic states (150 atoms): 351 s on 16 vCPUs (AMD EPYC).", "optB88-vdW single point on a slab in our DFT code, with a search for lower electronic states (150 atoms): 92 s on 16 vCPUs (AMD EPYC).", "RPBE single point on a slab in our DFT code, with a search for lower electronic states (150 atoms): 85 s on 16 vCPUs (AMD EPYC).", "rev-vdW-DF2 single point on a slab in our DFT code, with a search for lower electronic states (189 atoms): 378 s on 32 vCPUs (AMD EPYC).", "rev-vdW-DF2 force constants of an adsorbate by finite differences in our DFT code, 7 runs (189 atoms): 1,691 to 5,515 s each on 16 vCPUs (AMD EPYC, Intel Xeon).", "r²SCAN+rVV10 single point on a slab in our DFT code, with a search for lower electronic states (189 atoms): 467 s on 32 vCPUs (AMD EPYC).", "optB88-vdW single point on a slab in our DFT code, with a search for lower electronic states (189 atoms): 196 s on 32 vCPUs (AMD EPYC).", "RPBE single point on a slab in our DFT code, with a search for lower electronic states (189 atoms): 175 s on 32 vCPUs (AMD EPYC)."]}